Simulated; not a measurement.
{"material": "amorphous SiO₂/largely crystalline HfO₂ with an oxide layer of 50% Ag and 50% Lu, at 10.9×10¹⁴ cations/cm²", "family": "thinner and thicker dipole layers between amorphous silica and largely crystalline hafnia", "design": {"dopant": "Lu", "codopant": "Ag", "share": 50, "cations": 12}, "added_cations_1e14_per_cm2": {"Ag": 5.44, "Lu": 5.44}, "method": "Learned potentials made this structure. NEP89 quenched the two films, and PET-MAD relaxed them, and then, with every mass set to 25 u, melted the middle of the stack at 5000 K, held it at 3200 K for 4.5 ps, cooled it to 1400 K in 9 ps and then to 100 K, and relaxed it. r²SCAN at 500 eV (PAW, Γ point, dipole correction) then relaxed it for up to 12 steps, towards 0.12 eV/Å. Atoms tagged 0 stayed where the potentials put them, and those tagged 2 moved as one body. The undoped stacks' and crystalline oxides' values were calculated beforehand in the DFT code, with the same PAW files. A threshold shift is the vacuum step of a blank, which is the same stack with a layer of HfO₂, less this stack's. The blank's layer has as many cations as this one. What HSE06 adds to the blank is taken from a blank with eight. No cell was tested for whether bonds still join the silica to the hafnia.", "check_against_measurements": "At this dose the method failed its check. With La, Al and Y, mean shifts from the blank were 0.37 V off, where predicting no shift gives 0.29, though the three came out in the measured order. From the stack with no layer, which wasn't the check's zero, they were 0.20 V off. The measured values were interpolated or scaled from other doses, and the other elements and quantities are unchecked at this one. No measured shift was compared for Ag. No measured shift was compared for Lu.", "limits": "There is no silicon channel, gate metal or fixed charge, and the layer was put at the interface by hand. The potentials have no explicit long-range electrostatics. PET-MAD's energies favour large dipoles more than r²SCAN's do, so it probably exaggerates differences between layers. The slab's free faces can set its gap. The melt's height is fixed by an assumed volume for each oxide, which the added thickness mostly repeats.", "note": "This is one small glass. Its step scatters from glass to glass by 0.6 to 1.2 V, depending on the layer, so only the mean of many is a prediction. A state's shares are as the DFT code divides it among the atoms, and another division would give other shares.", "zero_of_the_shifts": "The blank only adds HfO₂ to HfO₂, which should shift nothing, yet its vacuum step lies 0.41 ± 0.05 V from that of the stack with no layer, for an unknown cause. So the zero of these shifts is unsure by about that much, and those from the blank were mostly more negative than the measured ones.", "threshold_shift_of_all_cells_V": {"mean": -1.001, "standard_error": 0.092, "cells": 122, "mean_from_the_stack_with_no_layer": -0.573}, "r2SCAN": {"vacuum_step_hafnia_less_silica_eV": -1.621, "slab_gap_eV": 2.506, "highest_filled_state_shares": {"O": 0.46, "Si": 0.01, "Hf": 0.01, "Lu": 0.02, "Ag": 0.5}, "lowest_empty_state_shares": {"O": 0.41, "Si": 0.04, "Hf": 0.03, "Lu": 0.04, "Ag": 0.49}, "threshold_shift_V": -0.249, "largest_force_left_eV_per_angstrom": 0.078, "dopants": {"Ag": {"effective_coordination_number": 2.64, "oxygen_bond_angstrom": 2.266, "share_of_its_oxygens_on_Si": 0.58, "share_of_its_oxygens_on_Hf": 0.5}, "Lu": {"effective_coordination_number": 5.2, "oxygen_bond_angstrom": 2.171, "share_of_its_oxygens_on_Si": 0.29, "share_of_its_oxygens_on_Hf": 0.71}}, "Si_O_Si_bridges": 42, "oxygens_on_one_Si": 12, "O_O_bonds": 0}, "structure_from_the_learned_potentials": {"cell_angstrom": [10.5, 10.5, 30.0], "elements": "O Si Si O Si Si O O O O O O O O Si Si O Si O O Si O Si O O O O O O O O O Si Si Si Si O Si O O O O O O O O O Si Si Si O O Si O Si Si Si O O Si O Si O O O O O O O O Si O O O O Hf O Hf Hf O O Hf O O Hf O O O O O O O O O Hf O O O O Hf Hf O Hf Hf Hf O O Hf O Hf O O Hf Hf Hf O Hf O Hf Hf O Hf O O O O O O O O O O O O Hf O O Hf O O Hf Hf O O Lu O Lu Ag O O Lu Ag O O Ag Ag Lu O Ag Ag Lu O O O O O Lu O", "tags": "001111010100100111101010100001111000001110011111100001000101111000001001212112212111211222221112121212211222212222211212111111122121111222211212111111111111111111111111", "positions_angstrom": [[3.792, 8.636, 7.775], [7.759, 6.128, 6.042], [0.149, 1.417, 9.53], [8.364, 6.695, 12.162], [0.428, 8.681, 9.192], [3.226, 8.864, 10.68], [2.529, 9.743, 5.846], [4.277, 4.901, 9.954], [0.84, 8.974, 7.649], [9.853, 7.421, 9.147], [9.82, 1.981, 8.178], [0.315, 0.647, 6.158], [1.812, 8.315, 10.025], [5.934, 2.507, 5.752], [5.158, 8.145, 8.516], [7.041, 0.212, 11.974], [6.026, 0.02, 13.244], [3.099, 1.105, 9.242], [6.473, 5.043, 11.471], [5.305, 6.587, 8.134], [2.217, 6.643, 16.435], [7.894, 6.068, 7.653], [7.795, 7.52, 15.47], [7.062, 10.428, 5.706], [6.176, 2.993, 9.913], [6.581, 5.103, 5.594], [7.075, 1.338, 7.904], [5.059, 8.904, 5.469], [7.426, 7.683, 5.633], [4.669, 8.287, 10.071], [3.176, 8.604, 12.269], [6.426, 0.514, 10.46], [8.091, 5.244, 11.5], [0.003, 4.905, 6.181], [1.467, 10.311, 6.931], [2.9, 5.617, 5.975], [6.392, 8.9, 7.774], [5.436, 4.038, 6.059], [8.698, 5.167, 9.985], [8.009, 8.471, 14.142], [8.013, 1.456, 12.449], [0.161, 3.307, 6.028], [8.515, 2.015, 5.855], [6.354, 6.79, 15.301], [2.209, 2.788, 14.845], [9.763, 2.148, 10.647], [1.77, 1.966, 9.961], [9.276, 2.444, 12.155], [6.114, 1.532, 9.214], [7.073, 1.446, 6.285], [10.377, 5.223, 7.78], [4.625, 1.343, 8.483], [3.629, 8.592, 6.139], [8.779, 4.001, 12.286], [6.535, 8.962, 6.135], [9.963, 1.967, 6.558], [4.356, 5.309, 8.399], [4.495, 3.262, 11.987], [9.2, 5.596, 5.46], [5.346, 4.027, 10.866], [3.318, 10.472, 10.361], [8.718, 8.225, 12.661], [0.025, 10.258, 9.669], [1.372, 5.433, 5.507], [4.016, 4.548, 5.388], [2.956, 5.472, 7.6], [5.168, 4.098, 7.674], [2.117, 0.875, 8.004], [4.403, 4.173, 16.051], [3.246, 7.139, 5.567], [9.157, 5.873, 8.633], [7.934, 9.346, 11.764], [4.278, 7.449, 24.612], [5.93, 9.327, 18.864], [0.78, 10.263, 24.567], [5.901, 10.428, 20.484], [2.488, 3.726, 18.927], [0.78, 3.643, 23.077], [4.28, 8.895, 23.09], [9.677, 4.052, 18.704], [6.032, 5.058, 22.596], [2.573, 5.047, 20.515], [7.832, 4.021, 20.772], [9.601, 0.346, 15.3], [4.279, 3.642, 23.079], [7.814, 9.522, 20.853], [2.466, 9.048, 18.89], [6.032, 10.308, 22.606], [0.779, 5.009, 24.552], [7.777, 10.263, 24.566], [7.782, 5.01, 24.552], [2.53, 5.057, 22.596], [4.137, 6.281, 20.29], [10.292, 8.425, 12.771], [2.566, 10.176, 20.548], [7.777, 2.205, 24.608], [9.902, 3.526, 15.503], [7.777, 7.45, 24.611], [5.944, 4.064, 18.812], [6.029, 6.305, 24.182], [0.61, 7.935, 18.94], [4.278, 2.203, 24.61], [0.78, 8.897, 23.092], [2.729, 3.287, 16.706], [7.712, 2.82, 18.516], [2.53, 2.528, 22.795], [9.53, 7.782, 22.8], [7.779, 8.896, 23.091], [9.528, 10.309, 22.61], [6.106, 5.356, 20.391], [6.029, 7.782, 22.799], [2.529, 10.309, 22.608], [9.529, 6.304, 24.182], [9.528, 1.062, 24.191], [2.529, 6.305, 24.182], [0.728, 9.069, 20.952], [0.597, 2.634, 19.168], [0.779, 2.205, 24.607], [9.656, 10.478, 20.482], [6.029, 1.058, 24.189], [9.242, 1.664, 19.487], [9.632, 4.994, 16.726], [7.708, 8.63, 16.676], [4.061, 0.96, 20.494], [1.077, 1.028, 20.262], [9.65, 9.314, 18.878], [4.303, 3.872, 21.002], [9.528, 2.53, 22.797], [4.283, 10.261, 24.564], [3.709, 1.763, 17.47], [4.28, 5.009, 24.552], [1.037, 6.366, 20.179], [0.708, 3.873, 20.922], [7.746, 4.456, 17.091], [9.438, 5.349, 20.379], [9.53, 5.057, 22.595], [6.028, 2.53, 22.796], [7.778, 3.644, 23.078], [2.53, 7.783, 22.8], [6.145, 6.64, 18.672], [0.357, 1.81, 15.115], [2.529, 1.06, 24.19], [7.81, 6.561, 20.633], [0.779, 7.449, 24.611], [5.823, 5.437, 16.891], [6.46, 1.628, 19.673], [1.595, 8.674, 13.73], [3.952, 0.382, 13.916], [0.043, 2.169, 13.109], [2.295, 6.956, 14.819], [4.354, 7.881, 18.909], [2.082, 4.865, 14.048], [7.454, 1.58, 17.068], [0.947, 2.164, 17.24], [5.189, 8.153, 13.73], [4.693, 3.74, 14.014], [7.763, 8.084, 18.918], [1.171, 7.724, 17.048], [2.278, 2.589, 12.266], [2.562, 10.358, 16.853], [4.502, 2.55, 19.255], [1.922, 0.03, 14.672], [4.286, 9.004, 20.981], [9.038, 6.516, 15.618], [3.669, 6.736, 17.18], [1.484, 5.171, 16.696], [7.687, 0.075, 15.689], [9.501, 6.624, 18.633]]}, "structure_after_r2SCAN": {"cell_angstrom": [10.5, 10.5, 30.0], "elements": "O Si Si O Si Si O O O O O O O O Si Si O Si O O Si O Si O O O O O O O O O Si Si Si Si O Si O O O O O O O O O Si Si Si O O Si O Si Si Si O O Si O Si O O O O O O O O Si O O O O Hf O Hf Hf O O Hf O O Hf O O O O O O O O O Hf O O O O Hf Hf O Hf Hf Hf O O Hf O Hf O O Hf Hf Hf O Hf O Hf Hf O Hf O O O O O O O O O O O O Hf O O Hf O O Hf Hf O O Lu O Lu Ag O O Lu Ag O O Ag Ag Lu O Ag Ag Lu O O O O O Lu O", "tags": "001111010100100111101010100001111000001110011111100001000101111000001001212112212111211222221112121212211222212222211212111111122121111222211212111111111111111111111111", "positions_angstrom": [[3.792, 8.636, 7.775], [7.759, 6.128, 6.042], [0.15, 1.412, 9.518], [8.312, 6.704, 11.955], [0.423, 8.676, 9.19], [3.217, 8.843, 10.645], [2.529, 9.743, 5.846], [4.284, 4.882, 9.948], [0.84, 8.974, 7.649], [9.842, 7.416, 9.149], [9.82, 1.981, 8.178], [0.315, 0.647, 6.158], [1.818, 8.281, 9.989], [5.934, 2.507, 5.752], [5.158, 8.145, 8.516], [7.025, 0.226, 11.898], [6.126, 0.004, 13.251], [3.102, 1.104, 9.239], [6.453, 4.984, 11.456], [5.305, 6.587, 8.134], [2.185, 6.47, 16.042], [7.894, 6.068, 7.653], [7.75, 7.391, 15.11], [7.062, 10.428, 5.706], [6.294, 3.044, 9.779], [6.581, 5.103, 5.594], [7.075, 1.338, 7.904], [5.059, 8.904, 5.469], [7.426, 7.683, 5.633], [4.671, 8.277, 10.069], [3.143, 8.549, 12.232], [6.321, 0.541, 10.444], [8.066, 5.203, 11.43], [0.003, 4.905, 6.181], [1.467, 10.311, 6.931], [2.9, 5.617, 5.975], [6.392, 8.9, 7.774], [5.436, 4.038, 6.059], [8.684, 5.094, 9.929], [7.982, 8.419, 13.864], [7.951, 1.495, 12.354], [0.161, 3.307, 6.028], [8.515, 2.015, 5.855], [6.321, 6.634, 14.91], [2.132, 2.667, 14.509], [9.717, 2.171, 10.566], [1.77, 1.955, 9.959], [9.241, 2.444, 12.073], [6.112, 1.554, 9.188], [7.073, 1.446, 6.285], [10.377, 5.223, 7.78], [4.625, 1.343, 8.483], [3.629, 8.592, 6.139], [8.796, 4.011, 12.254], [6.535, 8.962, 6.135], [9.963, 1.967, 6.558], [4.356, 5.309, 8.399], [4.579, 2.99, 11.745], [9.2, 5.596, 5.46], [5.386, 3.959, 10.77], [3.3, 10.45, 10.346], [8.69, 8.228, 12.395], [0.041, 10.253, 9.672], [1.372, 5.433, 5.507], [4.016, 4.548, 5.388], [2.956, 5.472, 7.6], [5.168, 4.098, 7.674], [2.117, 0.875, 8.004], [4.323, 4.097, 15.685], [3.246, 7.139, 5.567], [9.157, 5.873, 8.633], [7.918, 9.392, 11.553], [4.248, 7.282, 24.183], [5.882, 9.184, 18.444], [0.751, 10.096, 24.138], [5.868, 10.276, 20.058], [2.466, 3.548, 18.525], [0.75, 3.476, 22.648], [4.251, 8.728, 22.661], [9.665, 3.881, 18.312], [6.002, 4.891, 22.167], [2.552, 4.877, 20.095], [7.812, 3.85, 20.357], [9.504, 0.145, 14.979], [4.249, 3.475, 22.651], [7.781, 9.35, 20.422], [2.426, 8.873, 18.466], [6.002, 10.141, 22.177], [0.749, 4.842, 24.124], [7.748, 10.095, 24.138], [7.752, 4.842, 24.124], [2.5, 4.89, 22.168], [4.11, 6.11, 19.884], [10.268, 8.406, 12.452], [2.525, 10.001, 20.13], [7.747, 2.038, 24.179], [9.9, 3.307, 15.333], [7.747, 7.282, 24.182], [5.915, 3.91, 18.402], [5.999, 6.138, 23.754], [0.578, 7.767, 18.49], [4.248, 2.036, 24.182], [0.75, 8.729, 22.664], [2.695, 3.156, 16.33], [7.691, 2.657, 18.096], [2.501, 2.361, 22.366], [9.5, 7.615, 22.372], [7.75, 8.729, 22.662], [9.499, 10.142, 22.182], [6.081, 5.19, 19.98], [5.999, 7.615, 22.371], [2.499, 10.142, 22.179], [9.499, 6.136, 23.754], [9.498, 0.894, 23.763], [2.499, 6.137, 23.754], [0.694, 8.881, 20.521], [0.568, 2.453, 18.79], [0.75, 2.038, 24.178], [9.628, 10.304, 20.051], [5.999, 0.89, 23.76], [9.217, 1.486, 19.054], [9.601, 4.882, 16.375], [7.618, 8.462, 16.334], [4.014, 0.78, 20.034], [1.028, 0.855, 19.898], [9.636, 9.15, 18.451], [4.271, 3.7, 20.585], [9.499, 2.363, 22.368], [4.254, 10.094, 24.135], [3.804, 1.66, 16.985], [4.251, 4.841, 24.124], [1.027, 6.195, 19.72], [0.687, 3.71, 20.516], [7.719, 4.333, 16.717], [9.415, 5.177, 19.963], [9.5, 4.89, 22.166], [5.998, 2.362, 22.367], [7.748, 3.477, 22.649], [2.5, 7.616, 22.371], [6.115, 6.489, 18.282], [0.322, 1.557, 14.903], [2.5, 0.892, 23.761], [7.794, 6.386, 20.218], [0.75, 7.282, 24.182], [5.799, 5.273, 16.523], [6.443, 1.476, 19.284], [1.459, 8.584, 13.619], [4.01, 0.243, 13.815], [-0.001, 2.052, 12.967], [2.298, 6.747, 14.426], [4.327, 7.724, 18.518], [2.007, 4.703, 13.549], [7.37, 1.452, 16.655], [1.012, 1.881, 16.93], [4.827, 7.675, 13.585], [4.695, 3.437, 13.756], [7.728, 7.942, 18.512], [1.123, 7.592, 16.573], [2.351, 2.212, 12.227], [2.718, 10.199, 16.558], [4.483, 2.389, 18.829], [1.886, -0.04, 14.445], [4.244, 8.832, 20.559], [8.996, 6.385, 15.216], [3.618, 6.595, 16.803], [1.44, 5.028, 16.341], [7.532, -0.076, 15.238], [9.474, 6.454, 18.197]]}, "run_times": ["melt and quench of 2 cells with the learned potential PET-MAD, 64 runs (168 atoms): 2,308 to 5,326 s each on 4 vCPUs (AMD EPYC, Intel Xeon).", "r²SCAN relaxation, 125 runs (168 atoms): 147 to 1,434 s each on 16 vCPUs (AMD EPYC, Intel Xeon).", "HSE06 single point, 4 runs (168 atoms): 546 to 1,213 s each on 16 vCPUs (AMD EPYC, Intel Xeon)."]}